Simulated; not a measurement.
{"formula": "Ca4Al2Si2O11", "space_group": "C2", "property": "Seebeck coefficient against doping and temperature", "of": {"carriers": "holes"}, "method": {"name": "Boltzmann equation at a constant relaxation time, on r²SCAN's bands with spin–orbit coupling", "program": "The DFT code and BoltzTraP2 26.3.1"}, "notes": ["BoltzTraP2 interpolated the bands from 433 k-points that symmetry leaves distinct, and misses further points near the edges by about 1 meV.", "Each mass is that of one parabolic band with as many holes and the same conductivity or Seebeck coefficient.", "While one sign of carrier conducts, the coefficient depends on how the relaxation time changes with energy, and not on its length. The second set of values has scattering in proportion to the density of states, which in doped crystals missed measurements by more, nearly always falling short, and sometimes had the wrong sign.", "Doping only moves the Fermi level in the static crystal's bands, which is crude at 10²¹ per cm³. Phonon drag and polarons are left out, and whether the crystal can be so doped or so heated isn't calculated.", "The remaining notes are on the crystal's structure and ground state.", "The gap in r²SCAN is typically 20 to 30% too narrow, by our tests."], "caution": "Some of these results are doubtful; see the notes after them.", "values": {"net_doping_per_cm3": [1e+18, 1e+19, 1e+20, 1e+21], "seebeck_coefficient_microvolt_per_K": {"300 K": [792, 593, 395, 196], "600 K": [831, 632, 434, 232], "900 K": [848, 650, 451, 250]}, "seebeck_coefficient_with_scattering_by_density_of_states_microvolt_per_K": {"300 K": [781, 583, 388, 207], "600 K": [853, 654, 456, 258], "900 K": [873, 675, 476, 276]}, "seebeck_coefficient_by_axis_microvolt_per_K": {"best conducting": {"300 K": [787, 588, 390, 192], "600 K": [827, 629, 430, 229], "900 K": [845, 647, 448, 247]}, "second": {"300 K": [798, 600, 401, 201], "600 K": [835, 636, 438, 236], "900 K": [852, 653, 454, 253]}, "third": {"300 K": [758, 560, 362, 169], "600 K": [820, 622, 423, 226], "900 K": [855, 658, 459, 262]}}, "conductivity_over_relaxation_time_1e18_per_ohm_m_s": {"300 K": [0.01, 0.1, 1.0, 10], "600 K": [0.01, 0.1, 1.0, 10], "900 K": [0.0095, 0.095, 0.95, 9.4]}, "conductivity_over_relaxation_time_by_axis_1e18_per_ohm_m_s": {"best conducting": {"300 K": [0.017, 0.17, 1.7, 17], "600 K": [0.016, 0.16, 1.6, 15], "900 K": [0.015, 0.15, 1.5, 14]}, "second": {"300 K": [0.014, 0.14, 1.4, 15], "600 K": [0.014, 0.14, 1.4, 14], "900 K": [0.014, 0.14, 1.4, 14]}, "third": {"300 K": [0.00025, 0.0025, 0.024, 0.22], "600 K": [0.0002, 0.002, 0.02, 0.19], "900 K": [0.00018, 0.0019, 0.018, 0.18]}}, "fermi_level_below_the_valence_band_top_eV": {"300 K": [-0.17, -0.11, -0.05, 0.02], "600 K": [-0.39, -0.27, -0.15, -0.02], "900 K": [-0.62, -0.44, -0.26, -0.07]}, "conductivity_mass_in_electron_masses": {"300 K": [2.7, 2.7, 2.7, 2.7], "600 K": [2.8, 2.8, 2.8, 2.8], "900 K": [3.0, 3.0, 3.0, 3.0]}, "seebeck_mass_in_electron_masses": {"300 K": [10, 10, 10, 9.3], "600 K": [6.8, 6.8, 6.8, 6.3], "900 K": [5.2, 5.2, 5.2, 4.9]}, "highest_power_factor_over_relaxation_time_1e10_W_per_m_K2_s": {"300 K": 40, "600 K": 54, "900 K": 59}, "doping_at_that_power_factor_per_cm3": {"300 K": 1e+21, "600 K": 1e+21, "900 K": 1e+21}, "seebeck_coefficient_at_that_power_factor_microvolt_per_K": {"300 K": 196, "600 K": 232, "900 K": 250}, "gap_of_these_bands_eV": 5.57}, "structure": {"cell": {"a": 9.146, "b": 5.206, "c": 9.125, "beta": 109.52}, "sites": [["Ca", "2a", 0, 0, 0], ["Ca", "2b", 0, 0.5685, 0.5], ["Ca", "4c", 0.2382, 0.5061, 0.2215], ["Al", "4c", 0.1277, 0.507, 0.8793], ["Si", "4c", 0.1095, 0.0157, 0.3389], ["O", "2a", 0, 0.5334, 0], ["O", "4c", 0.0163, 0.7931, 0.7535], ["O", "4c", 0.0203, 0.2893, 0.2812], ["O", "4c", 0.1662, 0.9541, 0.5193], ["O", "4c", 0.2249, 0.2251, 0.9906], ["O", "4c", 0.2483, 0.9957, 0.2622]], "relaxed_in": "r²SCAN", "starting_structure": "a calculated one from the Materials Cloud three-dimensional crystals database, as copied in the data set Massive Atomic Diversity"}, "ground_state": {"method": "r²SCAN", "program": "dft", "energy_above_hull_meV_per_atom": 34, "magnetic_order": "none"}, "notes_on_the_results": {"notes": ["The bands have a gap of 5.57 eV, against a gap of 5.57 eV without spin–orbit coupling.", "Within 0.3 eV of their top, the valence bands have maxima at a point near k = (0.01, 0.08, −0.5) (one valley, in one spin–orbit branch), at the zone-boundary point k = (0, 0, 0.5) (one valley, in one spin–orbit branch, 0.01 eV lower), at the zone-boundary point k = (1, 0, 0) (one valley, 0.01 eV lower), at a point near k = (0.19, 0, −0.54) (2 valleys, in one spin–orbit branch, 0.08 eV lower) and further off at other points. Here k is in the reciprocal axes of the conventional cell. Valleys with a barrier of under 15 meV between them count as one. Where the coupling parts the spins, a valley that is named for a point may lie beside it.", "The values without an axis are for grains of all orientations side by side. In so low a symmetry the axes are the conductivity's principal ones, which are found anew at each doping and temperature. It can conduct under 5% as well along the third as it does at best, so the coefficient there is of little use.", "The highest power factor is sought among the dopings of 10¹⁷ to 10²¹ per cm³ that give the coefficient the carriers' own sign, and leave the Fermi level within 0.5 eV of the gap. At 300, 600 and 900 K it is still rising at one of those limits."], "on_the_method": {"known_error": "In our only tests with gaps over 1 eV in r²SCAN, on three oxides and TiCoSb, whose gaps reach 2.2 eV, it fell short of all 14 measured coefficients, typically by a third."}}, "run_times": {"this_property": ["r²SCAN+SOC single point with band energies, 3 runs (19 atoms, 64 k-points): from 44 s (bands at 57 k-points) to 2.6 min (bands at 292 k-points) on 16 vCPUs (AMD EPYC), summing to 4.6 min.", "BoltzTraP2, band interpolation and Boltzmann transport (19 atoms, 26 bands, 433 irreducible k-points): 17 s on 4 vCPUs (Intel Xeon).", "BoltzTraP2, band interpolation and search for valleys (19 atoms, 26 bands, 433 irreducible k-points): 6 s on 4 vCPUs (Intel Xeon).", "Together these used 75 vCPU-minutes."]}}